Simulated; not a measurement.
{"formula": "Ca2NbMoO6", "space_group": "P2_1/c", "property": "band gap and magnetic moments under pressure", "method": {"name": "r²SCAN+U (U = 2.7 eV on Mo), from cells of slightly less and more volume with the shape and atoms relaxed, at 0 K", "program": "dft", "known_error": "In our tests of r²SCAN on nine mostly stiff crystals without moments, the gap's dE/d ln V was on average 1.0 eV from the measured one and its dE/dP 7 meV per GPa, though a soft crystal's error per GPa can be many times that, and those tests say nothing of a magnet's slopes."}, "notes": ["The remaining notes are on the crystal's structure and ground state.", "A non-collinear magnetic order, of which none was calculated, may be lower.", "The gap in r²SCAN+U may be too narrow, but a U on Mo or W can also open a gap in a crystal that is really a metal.", "r²SCAN+U can choose the wrong magnetic order, or give one to a crystal that really has none."], "caution": "The crystal's structure or ground state is in some doubt; see the notes after the results.", "values": {"gap_slope_with_pressure_meV_per_GPa": -11.0, "gap_slope_with_log_volume_eV": 1.89, "least_direct_gap_slope_with_log_volume_eV": 1.25, "log_moment_slope_with_log_volume": 0.18, "hydrostatic_bulk_modulus_GPa": 172}, "structure": {"cell": {"a": 5.483, "b": 5.678, "c": 9.6, "beta": 125.04}, "sites": [["Ca", "4e", 0.2392, 0.0534, 0.7522], ["Nb", "2a", 0, 0, 0], ["Mo", "2d", 0.5, 0, 0.5], ["O", "4e", 0.1351, 0.211, 0.4447], ["O", "4e", 0.2457, 0.6932, 0.4521], ["O", "4e", 0.3414, 0.0365, 0.2422]], "relaxed_in": "r²SCAN+U (U = 2.7 eV on Mo)", "starting_structure": "a guess, made by putting other elements into a known structure and scaling its cell"}, "ground_state": {"method": "r²SCAN+U", "program": "dft", "energy_above_hull_meV_per_atom": 0, "band_gap_eV": 1.95, "magnetic_order": "antiferromagnetic"}, "notes_on_the_results": {"notes": ["With 2% less and more volume (steps of 0.02 in ln V), and the shape and atoms relaxed, in the same magnetic order, the pressure changes by +3.59 and −3.30 GPa, which is a bulk modulus of 172 GPa. Each 1% of volume changes a by 0.37%, b by 0.28% and c by 0.34%, and the angles too.", "The r²SCAN+U gap changes by −38 meV when squeezed and by +38 meV when stretched, so dE/d ln V is 1.89 eV and dE/dP is −11.0 meV per GPa.", "The least direct gap changes by −25 meV when squeezed and by +25 meV when stretched, so its dE/d ln V is 1.25 eV and its dE/dP is −7.3 meV per GPa.", "The integral of the spin density's size, which is 0.30 μB per atom, changes by −0.35% when squeezed and by +0.36% when stretched, so d ln m/d ln V is 0.18.", "The remaining notes are on the crystal's structure and ground state.", "In rougher runs, whose k-points may differ, another magnetic order lies only 0.5 meV per Mo above the one that is given, and has a gap in r²SCAN+U that is about 0.3 eV wider."]}, "run_times": {"this_property": ["r²SCAN+U relaxation in a fixed cell, 7 runs (20 atoms, 150 k-points, spin-polarised): from 37 s (3 steps) to 1.8 min (4 steps) on 16 vCPUs, summing to 6.1 min.", "r²SCAN+U single point with band energies, 3 runs (20 atoms, 150 k-points, spin-polarised): from 26 s to 31 s (both of those: bands at 82 k-points) on 16 vCPUs (AMD EPYC), summing to 84 s.", "Together these used 2.0 vCPU-hours."]}}